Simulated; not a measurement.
{"formula": "Tl2Ag3(PO4)3", "space_group": "C2/c", "property": "orbital make-up of the electronic states", "method": {"name": "r²SCAN, with Löwdin's projections of the states", "program": "our DFT code", "known_error": "In our tests on 61 crystals, our DFT code and VASP agreed within 0.05 eV on a centre and 1 point on a share nine times in ten, but another choice of orbitals often changes a share by 10 to 60% of itself, and typically moves a centre by 0.1 eV, or by 0.3 for an early metal's d and 0.7 for a metal's p."}, "notes": ["Our DFT code projects the states on free atoms' orbitals, made orthogonal by Löwdin's method, and our own script averages over energy, so counts and shares are approximate.", "A shell's centre is the mean energy of the middle 80% of its filled states, over all its element's atoms, and its marks are the means around their 10% and 90% points. Its count includes its share of the bonds, so a formally empty shell has one too.", "What a shell has below the lowest energy that is counted, as in the 2s bands of N, O and F, is left out, so its count can be short.", "Energies are from the valence-band top, and states are counted down to −12 eV, or −17 for Tl 6s. A shell may have gaps between its marks, so its centre is a mean and needn't be a level. Weight in a distant band can pull a mark far out, and the centre too.", "The shares of the highest filled and the lowest empty state are means over any states that are degenerate with them. Those within 0.3 eV can differ, since a flatter band nearby can outweigh that state.", "These states are calculated without spin–orbit coupling, which would split Tl 6p.", "The remaining notes are on the crystal's structure and ground state.", "r²SCAN puts Cu's and Ag's filled d levels too high, so such a compound's gap is typically 0.8 to 1.5 eV too narrow, and can close."], "caution": "Some of these results are doubtful; see the notes after them.", "values": {"filled_shells": {"Tl 6s": {"electrons_per_atom": 0.7, "centre_eV": -7.27, "lower_mark_eV": -9.4, "upper_mark_eV": -3.7}, "Tl 6p": {"electrons_per_atom": 0.7, "centre_eV": -5.51, "lower_mark_eV": -8.6, "upper_mark_eV": -2.9}, "Ag 4d": {"electrons_per_atom": 9.9, "centre_eV": -1.29, "lower_mark_eV": -2.8, "upper_mark_eV": -0.4}, "P 3p": {"electrons_per_atom": 1.1, "centre_eV": -5.92, "lower_mark_eV": -7.9, "upper_mark_eV": -3.4}, "O 2p": {"electrons_per_atom": 5.0, "centre_eV": -3.85, "lower_mark_eV": -7.4, "upper_mark_eV": -1.3}}, "shares_within_0.3_eV_of_the_valence_band_top_percent": {"Ag 4d": 63, "O 2p": 33, "P 3p": 1, "the rest": 2}, "shares_within_0.3_eV_of_the_conduction_band_bottom_percent": {"Tl 6s": 42, "O 2p": 15, "Ag 4d": 1, "Tl 6p": 1, "P 3p": 1, "the rest": 40}, "shares_of_the_highest_filled_state_percent": {"Ag 4d": 61, "O 2p": 36, "the rest": 2}, "shares_of_the_lowest_empty_state_percent": {"Tl 6s": 41, "O 2p": 12, "Ag 4d": 2, "P 3p": 1, "the rest": 44}}, "structure": {"cell": {"a": 12.88, "b": 13.044, "c": 6.727, "beta": 114.53}, "sites": [["Tl", "8f", 0.2291, 0.3463, 0.1616], ["Ag", "4a", 0, 0, 0], ["Ag", "4e", 0, 0.2097, 0.25], ["Ag", "4e", 0, 0.5089, 0.25], ["P", "4e", 0, 0.7746, 0.25], ["P", "8f", 0.2327, 0.398, 0.6327], ["O", "8f", 0.0504, 0.2934, 0.9551], ["O", "8f", 0.0864, 0.1508, 0.719], ["O", "8f", 0.1492, 0.071, 0.3432], ["O", "8f", 0.1673, 0.3361, 0.4201], ["O", "8f", 0.1586, 0.4948, 0.624], ["O", "8f", 0.2637, 0.17, 0.1749]], "relaxed_in": "r²SCAN", "starting_structure": "a measured one from the Crystallography Open Database"}, "ground_state": {"method": "r²SCAN", "program": "our DFT code", "energy_above_hull_meV_per_atom": 1, "magnetic_order": "none"}, "notes_on_the_results": {"notes": ["The rest of the states lies in shells that aren't named, such as most elements' outer s, or in no orbital, as between the atoms. At the conduction-band bottom it is so large that the named shells are a poor description. Most metals' empty p shells aren't projected on, so their neighbours' counts and shares take in part of that weight."]}, "run_times": {"this_property": ["Our DFT code, r²SCAN single point with density of states (40 atoms, 80 k-points, 441-point k-mesh for the density of states): 3.1 min on 16 vCPUs (Intel Xeon)."]}}